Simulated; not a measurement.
{"formula": "SrPd2Sb2", "space_group": "P4/nmm", "property": "orbital make-up of the electronic states", "method": {"name": "r²SCAN, with Löwdin's projections of the states", "program": "our DFT code", "known_error": "In our tests on 61 crystals, our DFT code and VASP agreed within 0.05 eV on a centre and 1 point on a share nine times in ten, but another choice of orbitals often changes a share by 10 to 60% of itself, and typically moves a centre by 0.1 eV, or by 0.3 for an early metal's d and 0.7 for a metal's p."}, "notes": ["Our DFT code projects the states on free atoms' orbitals, made orthogonal by Löwdin's method, and our own script averages over energy, so counts and shares are approximate.", "A shell's centre is the mean energy of the middle 80% of its filled states, over all its element's atoms, and its marks are the means around their 10% and 90% points. Its count includes its share of the bonds, so a formally empty shell has one too.", "Energies are from the Fermi level, and states are counted down to −12 eV, or −17 for Sb 5s and Sb 5p. A shell may have gaps between its marks, so its centre is a mean and needn't be a level. Weight in a distant band can pull a mark far out, and the centre too.", "Densities of states are of both spins, and are converged to about 5%, except beside narrow peaks and in dips. Those at the Fermi level are averaged over about 0.1 eV, so beside a steep edge they take in its tail.", "The rest of the states lies in shells that aren't named, such as most elements' outer s, or in no orbital, as between the atoms. Most metals' empty p shells aren't projected on, so their neighbours' counts and shares take in part of that weight.", "The empty d shell of Sr is projected on for the shares, and not for the counts.", "The d shell of Sr is wide enough to take in part of the neighbours' states, so its weight at the Fermi level can be too high.", "These states are calculated without spin–orbit coupling, which would split Sb 5p."], "structure": {"origin_choice": 2, "cell": {"a": 4.667, "c": 10.771}, "sites": [["Sr", "2c", 0.25, 0.25, 0.2407], ["Pd", "2a", 0.75, 0.25, 0], ["Pd", "2c", 0.25, 0.25, 0.6279], ["Sb", "2b", 0.75, 0.25, 0.5], ["Sb", "2c", 0.25, 0.25, 0.8735]], "relaxed_in": "r²SCAN", "starting_structure": "a calculated one from the Materials Project"}, "values": {"filled_shells": {"Pd 4d": {"electrons_per_atom": 9.4, "centre_eV": -3.28, "lower_mark_eV": -4.7, "upper_mark_eV": -1.7}, "Sb 5s": {"electrons_per_atom": 1.7, "centre_eV": -9.6, "lower_mark_eV": -11.1, "upper_mark_eV": -3.5}, "Sb 5p": {"electrons_per_atom": 3.7, "centre_eV": -3.26, "lower_mark_eV": -5.4, "upper_mark_eV": -0.6}}, "states_at_the_fermi_level_per_eV_per_atom": 0.41, "mean_states_per_eV_per_atom_in_ranges_from_the_fermi_level": {"−1.5 to 0 eV": 0.56, "−0.3 to 0 eV": 0.52, "0 to 0.3 eV": 0.38, "0 to 1.5 eV": 0.34}, "shares_at_the_fermi_level_percent": {"Sb 5p": 45, "Pd 4d": 27, "Sr 4d": 16, "Sb 5s": 5, "the rest": 7}, "states_at_the_fermi_level_per_eV_per_atom_of_its_element": {"Sr 4d": 0.33, "Pd 4d": 0.28, "Sb 5s": 0.05, "Sb 5p": 0.47}}, "ground_state": {"method": "r²SCAN", "program": "our DFT code", "energy_above_hull_meV_per_atom": 0, "magnetic_order": "none"}, "notes_on_the_results": {"notes": ["Within 1.5 eV of the Fermi level the density of states, per eV and atom and averaged over about 0.1 eV, is highest (0.74) at −1.05 eV. Within 1.5 eV of the Fermi level it is lowest (0.22) at the upper end of that range."]}, "run_times": {"this_property": ["Our DFT code, r²SCAN single point with density of states, 2 runs (10 atoms, 256 k-points, 1,176-point k-mesh for the density of states): 22 s each on 16 vCPUs (AMD EPYC).", "Of these, the runs added for the analysis of the shells (methods run: r²SCAN) used 5.9 vCPU-minutes.", "Of these, the runs added for the analysis of the Fermi level (methods run: r²SCAN) used 5.9 vCPU-minutes.", "A calculation may also rest on runs that weren't added for it."]}}